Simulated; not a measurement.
{"formula": "Tb2CdGe2", "space_group": "P4/mbm", "property": "band gap", "method": {"name": "HSE06, without phonons or spin–orbit coupling", "program": "our DFT code", "known_error": "In our tests HSE06 closed several narrow gaps, of up to 0.3 eV, and an optical one of 0.75 eV. A zero can also be false where the real crystal has a lower symmetry."}, "notes": ["The remaining notes are on the crystal's structure and ground state.", "Tb is calculated as trivalent, with its 4f electrons held in the core, so their moment and levels are left out. Its PAW file is pslibrary's, regenerated with an added f projector that was set by agreement with VASP."], "structure": {"cell": {"a": 7.303, "c": 4.2}, "sites": [["Tb", "4g", 0.1788, 0.6788, 0], ["Cd", "2b", 0, 0, 0.5], ["Ge", "4h", 0.3791, 0.8791, 0.5]], "relaxed_in": "r²SCAN", "starting_structure": "a calculated one from the Open Quantum Materials Database"}, "values": {"band_gap_eV": 0.0}, "ground_state": {"method": "r²SCAN", "program": "our DFT code", "energy_above_hull_meV_per_atom": 0, "band_gap_eV": 0.0, "magnetic_order_without_4f_moments": "none"}, "run_times": {"this_property": ["Our DFT code, HSE06 single point with band energies (10 atoms, 64 k-points, bands at 5 k-points): 2.2 min on 16 vCPUs (AMD EPYC)."]}}